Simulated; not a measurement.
{"formula": "Sr2Cr2F10·H2O", "space_group": "Cmce", "property": "a calculation that gave no result", "of": {"calculation": "magnetocrystalline anisotropy", "settings": {"functional": "r2SCAN", "self-consistent": false}}, "method": {"name": "magnetocrystalline anisotropy, for the crystal as relaxed in r²SCAN+U (U = 1 eV on Cr)", "program": "dft"}, "notes": ["The remaining notes are on the crystal's structure and ground state.", "In our tests on five chlorides and bromides, the gap in r²SCAN with a U was up to 1.5 eV too narrow. We have tested no fluoride, whose gap may be several eV too narrow.", "r²SCAN+U can choose the wrong magnetic order, or give one to a crystal that really has none."], "caution": "The crystal's structure or ground state is in some doubt; see the notes after the results.", "structure": {"cell": {"a": 7.776, "b": 19.723, "c": 10.746}, "sites": [["Sr", "8e", 0.25, 0.2188, 0.25], ["Sr", "8f", 0, 0.1183, 0.5469], ["Cr", "8e", 0.25, 0.0343, 0.25], ["Cr", "8f", 0, 0.1841, 0.9338], ["O", "8f", 0, 0.085, 0.9546], ["H", "16g", 0.103, 0.0615, 0.9235], ["F", "8f", 0, 0.0308, 0.2128], ["F", "8f", 0, 0.1797, 0.7554], ["F", "8f", 0, 0.1988, 0.1105], ["F", "8f", 0, 0.2191, 0.3998], ["F", "16g", 0.202, 0.1046, 0.3653], ["F", "16g", 0.2104, 0.0339, 0.6271], ["F", "16g", 0.2423, 0.1885, 0.9225]], "relaxed_in": "r²SCAN+U (U = 1 eV on Cr)", "starting_structure": "a measured one from the Crystallography Open Database"}, "ground_state": {"method": "r²SCAN+U", "program": "dft", "energy_above_hull_meV_per_atom": 0, "magnetic_order": "antiferromagnetic", "kind_of_order_is_decided_in_this_method": false}, "notes_on_the_results": {"notes": ["The anisotropy is not settled, since the spins' response to spin–orbit coupling comes out unstable. An unstable response may be the method's fault, or the calculated collinear order may be no minimum.", "The remaining notes are on the crystal's structure and ground state.", "The magnetic order is undecided, since the lowest states are too close to rank with confidence.", "The gap depends on the order: in r²SCAN+U and on the same k-points, another state, with a net moment of 3.0 μB per formula unit, has a gap that is 0.08 eV narrower."]}, "run_times": {"this_calculation": ["r²SCAN single point with force-theorem magnetic anisotropy, stopped by an error, 2 runs (68 atoms, 3×3×3 k-mesh, spin-polarised): 8.6 to 18 min each on 16 vCPUs.", "r²SCAN single point with force-theorem magnetic anisotropy, stopped by an error (68 atoms, 3×3×3 k-mesh, spin-polarised): 8.6 min on 32 vCPUs (Intel Xeon).", "Together these used 12 vCPU-hours."]}}